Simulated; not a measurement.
{"formula": "C19H10BrCl3O", "space_group": "P-1", "property": "spin–orbit splittings at the band edges", "method": {"name": "r²SCAN with spin–orbit coupling", "program": "dft", "known_error": "In our tests on 11 semiconductors with no atom heavier than tellurium, r²SCAN's split-off energies were typically 5% under the measured ones (in Carrier and Wei, arXiv:cond-mat/0403409), while its gaps are usually too narrow, and its spin splittings have had only one test against measurement (Sakano et al., arXiv:1205.3005)."}, "notes": ["The bands, and so the gap, were made self-consistent with spin–orbit coupling, with no atom moved.", "The crystal has an inversion, which with time reversal keeps every level twofold, so no band's spins are split.", "Coordinates of k are in the reciprocal axes of the conventional cell.", "The remaining notes are on the crystal's structure and ground state.", "In a crystal of molecules, the gap in r²SCAN+rVV10 was typically 35 to 45% narrower than by G₀W₀ in our tests."], "structure": {"cell": {"a": 7.196, "b": 9.645, "c": 12.383, "alpha": 73.26, "beta": 91.62, "gamma": 87.51}, "sites": [["C", "2i", 0.0425, 0.0915, 0.3592], ["C", "2i", 0.0643, 0.1121, 0.7478], ["C", "2i", 0.1246, 0.9073, 0.2688], ["C", "2i", 0.1444, 0.9326, 0.6565], ["C", "2i", 0.1308, 0.7551, 0.9624], ["C", "2i", 0.1462, 0.8156, 0.0493], ["C", "2i", 0.1763, 1.0102, 0.3222], ["C", "2i", 0.2002, 0.0331, 0.7099], ["C", "2i", 0.1868, 0.5473, 0.8877], ["C", "2i", 0.1956, 0.6106, 0.9772], ["C", "2i", 0.2294, 0.7355, 0.1546], ["C", "2i", 0.2479, 0.4062, 0.903], ["C", "2i", 0.2598, 0.4554, 0.3739], ["C", "2i", 0.2715, 0.5258, 0.0851], ["C", "2i", 0.2715, 0.8128, 0.2402], ["C", "2i", 0.2888, 0.5912, 0.1738], ["C", "2i", 0.3156, 0.3225, 0.0109], ["C", "2i", 0.3282, 0.3788, 0.1004], ["C", "2i", 0.3652, 0.5041, 0.2856], ["H", "2i", 0.082, 0.1703, 0.4017], ["H", "2i", 0.106, 0.1918, 0.7886], ["H", "2i", 0.0694, 0.8176, 0.8811], ["H", "2i", 0.1029, 0.9281, 0.037], ["H", "2i", 0.1306, 0.6127, 0.8059], ["H", "2i", 0.2444, 0.3582, 0.8341], ["H", "2i", 0.3229, 1.0244, 0.3356], ["H", "2i", 0.346, 0.0515, 0.7206], ["H", "2i", 0.3828, 0.3116, 0.1821], ["H", "2i", 0.5134, 0.4751, 0.2975], ["O", "2i", 0.4279, 0.7986, 0.2851], ["Br", "2i", 0.3288, 0.827, 0.6016], ["Cl", "2i", 0.0214, 0.4883, 0.367], ["Cl", "2i", 0.3491, 0.3537, 0.5045], ["Cl", "2i", 0.3829, 0.1417, 0.0298]], "relaxed_in": "r²SCAN+rVV10", "starting_structure": "a measured one from the Crystallography Open Database"}, "values": {"r²SCAN_gap_without_the_coupling_eV": 2.33, "r²SCAN_gap_with_the_coupling_eV": 2.33, "valence_top_at": "zone-boundary point k = (0.5, 0.5, 0)", "conduction_bottom_at": "zone-boundary point k = (0, 0.5, 0.5)", "valence_spin_splitting_meV": 0, "valence_spin_splitting_coefficient_α_eV_Å": 0, "conduction_spin_splitting_meV": 0, "conduction_spin_splitting_coefficient_α_eV_Å": 0}, "ground_state": {"method": "r²SCAN+rVV10", "program": "dft", "energy_above_hull_meV_per_atom": 242, "magnetic_order": "none"}, "notes_on_the_results": {"notes": ["Without the coupling, neither edge is a threefold level that lies clear of the other bands, so no split-off energy is given.", "The remaining notes are on the crystal's structure and ground state.", "Its volume ends 9% smaller than in the measured structure from which it began. The calculation leaves out thermal and zero-point expansion."]}, "run_times": {"this_property": ["r²SCAN single point, 2 runs (68 atoms): 17 s (18 k-points) and 36 s (60 k-points) on 16 vCPUs (Intel Xeon).", "r²SCAN single point with band energies, 3 runs (68 atoms, 18 k-points): from 18 s (bands at 15 k-points) to 69 s (bands at 84 k-points) on 16 vCPUs (Intel Xeon), summing to 2.3 min.", "r²SCAN+SOC single point with band energies (68 atoms, 18 k-points, with a search for the band edges over many further k-points): 80 s on 16 vCPUs (Intel Xeon).", "Together these used 73 vCPU-minutes."]}}